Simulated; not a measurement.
{"formula": "CdS", "space_group": "Fm-3m", "property": "point defect", "of": {"defect": "Ho on Cd's site"}, "method": {"name": "HSE06 supercell at one k-point, with the atoms held where r²SCAN left them after a search in PBEsol, and corrected for its size, with the 4f electrons of Ho held in the core, as many as Ho³⁺ has", "program": "VASP 6.6.1, with our DFT code for the band gap and the permittivities, and pydefect 0.10.1 for the correction", "known_error": "This sort of defect wasn't checked systematically, but donors' levels deeper than 0.1 eV were 0.3 eV from measured ones on average, and anion vacancies' 0.5 eV; any level at which the 4f shell of Ho gains or loses an electron is missing, and so is any charge that needs one."}, "notes": ["Charges from +1 to −1 were calculated, in a supercell of 54 atoms whose images lie 11.6 Å apart. There, at one mean-value k-point, away from Γ, VASP relaxed nine defect structures with PBEsol, and then, with r²SCAN, the best at each charge that the defect held. A relaxation stops, often at its first step in the second functional, once it is predicted to gain under 4 meV more in the first or 8 meV in the second, and that gain is counted. One that runs out of steps may have up to 50 meV left. The size correction (after Kumagai and Oba) uses a static permittivity of 29.", "Only the nearest neighbours are listed, so longer bonds may be left out.", "A shallow level's depth isn't the hybrid's own, since the model takes its mass and permittivity from the study in r²SCAN.", "The remaining notes are on the crystal's structure and ground state.", "A real form can lie above another if it is made at high pressure or temperature. DFT can also misrank two forms, as r²SCAN puts rutile above anatase, and hcp Co above bcc."], "caution": "Some of these results are doubtful; see the notes after them.", "values": {"host_band_gap_eV": 1.24, "stable_charges": [1, 0], "transition_levels": [{"charges": "+1/0", "above_valence_band_eV": 1.24, "below_conduction_band_eV": 0.0, "kind": "shallow donor"}]}, "structure": {"cell": {"a": 5.453}, "sites": [["Cd", "4a", 0, 0, 0], ["S", "4b", 0.5, 0.5, 0.5]], "relaxed_in": "r²SCAN", "starting_structure": "a calculated one from the Materials Project"}, "ground_state": {"method": "r²SCAN", "program": "our DFT code", "energy_above_hull_meV_per_atom": 80, "magnetic_order": "none"}, "notes_on_the_results": {"notes": ["VASP then ran HSE06 on two of the defect's structures and on the perfect cell, with the atoms held. Those are the states that were stable in r²SCAN or might become so, and the hybrid hasn't tested any other charge. The valence-band top is the perfect cell's highest level, moved by r²SCAN's step from its k-point to the true top, and the gap of 1.2 eV is HSE06's by our DFT code.", "As the Fermi level rises through the gap, the defect's charge goes from +1 to 0. (+1/0) is shallow: no deeper state of its electron was found, and a hydrogen-like model with a calculated band mass of 0.23 free-electron masses binds it by under 0.01 eV. No negative state was found to be stable in the gap.", "Counting from the valence-band top, the study from r²SCAN's energies, in the same gap, has (+1/0) shallow, under 0.01 eV from the conduction-band bottom by a hydrogen-like model.", "At a charge of +1, it has 6 S at 2.73 Å, where Cd had 6 S at 2.73 Å.", "In HSE06 some of the charge is in a band at a charge of 0, so that state is left out.", "The 4f electrons of Ho are held in the core, so any band edge, level or trapping that they would bring is left out. At a charge of −1 the extra electrons spread widely from each of the search's usual starting structures that settled in PBEsol, whose conduction band lies too low. So three distorted starting structures were relaxed again at a k-point where that band lies 0.35 eV higher. None gave a settled structure with those electrons localised in the gap. A DX centre isn't ruled out.", "These further numbers aren't settled. A state at a charge of 0 isn't counted, since some of the charge is in a band. If it is counted, then by HSE06's own states, at +1 and 0, (+1/0) lies 0.82 eV inside the conduction band. The energy of so spread an electron depends on the cell. At its one k-point, the perfect crystal's lowest empty level lies 0.96 eV above the conduction-band bottom, and the electron gains up to 0.12 eV by exchange with itself.", "The remaining notes are on the crystal's structure and ground state.", "The crystal lies 80 meV per atom above another structure of this formula, a measured one (COD 1011054) in space group P6_3mc.", "At its size, the gap in r²SCAN is typically 20 to 40% too narrow, by our tests, and can be under half the real one."]}, "run_times": {"this_property": ["Our DFT code, r²SCAN single point (2 atoms, 6×6×6 k-mesh): 4 s on 4 vCPUs (Intel Xeon Platinum 8259CL).", "Our DFT code, HSE06 single point with band energies (2 atoms, 7×7×7 k-mesh, bands at 3 k-points): 32 s on 16 vCPUs (AMD EPYC).", "Our DFT code, r²SCAN single point with band energies (2 atoms, 432 k-points, bands at 4 k-points): 4 s on 4 vCPUs (AMD EPYC).", "Our DFT code, r²SCAN DFPT Γ-point phonons, permittivity and Born charges with their ground state (2 atoms, 7×7×7 k-mesh, further k-points of its own for the field's response): 11 s on 4 vCPUs (AMD EPYC).", "pydefect, finite-size charge corrections, 9 runs: 2 to 3 s each on 4 vCPUs (AMD EPYC), summing to 22 s.", "Its runs, timed or not, include those on the perfect crystal, and the semilocal search for the defect's structures."]}}